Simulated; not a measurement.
{"formula": "Sb2S3", "space_group": "Pnma", "property": "point defect", "of": {"defect": "F on S's site", "site": ["S", "4c", 0.376, 0.25, 0.5607]}, "method": {"name": "HSE06 supercell at one k-point, with the atoms relaxed from where r²SCAN+rVV10 left them after a search in PBEsol, and corrected for its size, with r²SCAN+rVV10's changes of energy in a larger supercell of 120 atoms", "program": "VASP 6.6.1, with our DFT code for the band gap and the permittivities, and pydefect 0.10.1 for the correction", "known_error": "Twenty donors' levels were 0.13 eV from measured ones on average, but the eight deeper than 0.1 eV were 0.3 off and the worst 1.2; those tests had no larger supercell and no relaxation in the hybrid."}, "notes": ["Charges from +1 to −1 were calculated, in a supercell of 60 atoms whose images lie 11.2 Å apart. There, at one mean-value k-point, away from Γ, VASP relaxed 36 defect structures with PBEsol, and then, with r²SCAN+rVV10, the best at each charge that the defect held. A relaxation stops, often at its first step in the second functional, once it is predicted to gain under 4 meV more in the first or 8 meV in the second, and that gain is counted. One that runs out of steps may have up to 50 meV left. The size correction (after Kumagai and Oba) uses a static permittivity of 11 to 124 by axis. Each of three sites of S had its own search through the charges. The numbers here are for the site S3, on which the defect costs least in r²SCAN+rVV10, to within 0.05 eV, at a charge of −1.", "Only the nearest neighbours are listed, so longer bonds may be left out. An element's sites are numbered in the order in which the structure lists them.", "The remaining notes are on the crystal's structure and ground state.", "The gap in r²SCAN+rVV10 is typically 20 to 30% too narrow, by our tests."], "caution": "The crystal's structure or ground state is in some doubt; see the notes after the results.", "structure": {"cell": {"a": 11.472, "b": 3.841, "c": 11.215}, "sites": [["Sb", "4c", 0.029, 0.25, 0.1734], ["Sb", "4c", 0.3525, 0.25, 0.9652], ["S", "4c", 0.0496, 0.25, 0.6224], ["S", "4c", 0.2048, 0.25, 0.3092], ["S", "4c", 0.376, 0.25, 0.5607]], "relaxed_in": "r²SCAN+rVV10", "starting_structure": "a measured one from the Crystallography Open Database"}, "values": {"host_band_gap_eV": 1.83, "stable_charges": [1, -1], "further_charges_may_be_stable": true, "transition_levels": [{"charges": "+1/-1", "above_valence_band_eV": 1.49, "below_conduction_band_eV": 0.35}]}, "ground_state": {"method": "r²SCAN+rVV10", "program": "our DFT code", "energy_above_hull_meV_per_atom": 0, "magnetic_order": "none"}, "notes_on_the_results": {"notes": ["VASP then relaxed the perfect cell and three of the defect's structures in HSE06, on the same lattice but without dispersion forces. The perfect cell's atoms moved by up to 0.04 Å, which gained 0.26 eV, and the defect's structures were given the same moves beforehand. The valence-band top is the perfect cell's highest level, moved by r²SCAN's step from its k-point to the true top. The gap of 1.83 eV is HSE06's by our DFT code on r²SCAN's structure, plus the 0.01 eV by which relaxing widened it at the cell's k-point. These values leave out spin–orbit coupling, which narrows the ground state's gap by 0.05 eV.", "With r²SCAN+rVV10, VASP also relaxed the states that are stable or nearly so in a larger supercell, of 120 atoms whose images lie 16.0 Å apart, and corrected them likewise. That changed their energies by −0.03 eV at +1, −0.03 eV at 0 and −0.01 eV at −1. HSE06 wasn't run in that cell, and its energies at those charges are given the same changes.", "As the Fermi level rises through the gap, the defect's charge goes from +1 to −1. (+1/−1) lies 1.49 eV above the valence-band top and 0.35 eV below the conduction-band bottom. It takes more than one electron at once, but there the charge 0 lies 0.09 eV higher, so near that a negative U isn't shown.", "Counting from the valence-band top, the study from r²SCAN+rVV10's energies, in HSE06's gap of 1.82 eV on r²SCAN's structure, has (+1/−1) at 1.33 eV.", "At a charge of +1, it has 1 Sb at 1.99 Å, where S had 2 Sb at 2.52 Å (of which 1 Sb is now 3.07 Å away), and lies 0.6 Å off the site. At a charge of −1, it has 1 Sb at 2.00 Å, where S had 2 Sb at 2.52 Å (of which 1 Sb is now 3.63 Å away), and lies 1.1 Å off the site, and one Sb atom has moved 0.7 Å towards the defect's site.", "The defect's own relaxation in HSE06 gained 0.07 eV at +1, 0.02 eV at 0 and 0.07 eV at −1.", "The following capture's numbers are only for information, and aren't settled, since one of its two states isn't counted as stable. At a charge of −1 the defect can capture a hole from the valence-band top, which frees 1.40 eV. The atoms then move, by 11.0 amu^½ Å in mass-weighted distance, and give 0.96 eV to phonons, so the emission peaks at 0.44 eV. Of that relaxation, 0.12 eV is the correction for the cell's size, mostly for the ions' polarisation beyond it. The motion and its forces are only those within the cell. By the forces that set off that motion, the phonons' mean energy is 13 meV, and so the Huang–Rhys factor is 75. That makes the band 0.26 eV wide at half its height in the cold, and 0.53 eV at 300 K. The two states' parabolas cross 0.05 eV up, which is the classical barrier to capture without light. Any error in HSE06's gap passes into these energies. This capture is at the level (0/−1), 1.40 eV above the valence-band top and 0.43 eV below the conduction-band bottom. That isn't among the levels above, since the state at a charge of 0 misses being stable by 0.09 eV where it comes nearest. In that state, with one unpaired electron and 66% of the atoms' spin on one Sb, it has 1 Sb at 1.98 Å, where S had 2 Sb at 2.52 Å (of which 1 Sb is now 3.37 Å away), and lies 0.9 Å off the site.", "The levels on the other sites are only for information, and are from r²SCAN+rVV10's energies in the first supercell, counted from HSE06's valence-band top. On S2 it costs 0.02 eV less in mid-gap, and has (+1/−1) at 1.44 eV. On S1 it costs 0.03 eV less in mid-gap, and has (+1/−1) at 1.37 eV.", "The remaining notes are on the crystal's structure and ground state.", "Only estimates put some other structures of this formula higher, so one may still be lower. They rest partly on a stored DFT result in ABINIT's r²SCAN, shifted by a fit to the scale of our DFT code's r²SCAN+rVV10, and partly on a structure that a learned potential relaxed, and DFT didn't."]}, "run_times": {"this_property": ["Our DFT code, r²SCAN single point, 2 runs (20 atoms): 10 s (20 k-points) and 14 s (90 k-points) on 4 vCPUs.", "Our DFT code, r²SCAN single point with band energies, 6 runs (20 atoms): from 13 s (48 k-points, bands at 4 k-points) to 35 s (20 k-points, bands at 16 k-points) on 4 vCPUs, summing to 2.1 min.", "Our DFT code, HSE06 single point with band energies (20 atoms, 32 k-points, bands at 2 k-points): 1.9 min on 32 vCPUs (AMD EPYC).", "Our DFT code, r²SCAN DFPT Γ-point phonons, permittivity and Born charges with their ground state (20 atoms, 32 k-points, further k-points of its own for the field's response): 2.3 min on 16 vCPUs (AMD EPYC).", "Our DFT code, r²SCAN DFPT Γ-point phonons with their ground state (20 atoms, 126 k-points): 2.0 min on 16 vCPUs (AMD EPYC).", "pydefect, finite-size charge corrections, 43 runs: 2 to 5 s each on 4 vCPUs, summing to 2.2 min.", "Its runs, timed or not, include those on the perfect crystal, and the semilocal search for the defect's structures."]}}